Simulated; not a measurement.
{"formula": "Li3Fe2Cl8", "space_group": "C2/m", "property": "electric field gradients and quadrupole couplings", "method": {"name": "r²SCAN+U (U = 2.5 eV on Fe)", "program": "dft", "known_error": "In our tests on 74 crystals, none a known magnet or with a U, 83 quadrupole couplings lay typically 10% from the measured ones, but small ones can be far off, and in four salts with nearly degenerate d orbitals Fe's Mössbauer splittings were mostly 1.6 to 3 times too large."}, "notes": ["The gradients are for atoms at rest. Vzz is the tensor's principal value of largest size. A coupling is the size of eQVzz/h, for the isotope's tabulated quadrupole moment Q (Stone, IAEA, INDC(NDS)-0833, 2021). A site's number counts its element's sites in the structure's order.", "The gradients are those of the magnetic state, whose order, uneven filling of the orbitals or slight distortion can give a site a gradient or an asymmetry that the structure's symmetry forbids. Where it makes a site's atoms differ, the largest is given. An NQR line leaves out the hyperfine field of that order, which would split it.", "The remaining notes are on the crystal's structure and ground state.", "r²SCAN+U can choose the wrong magnetic order, or give one to a crystal that really has none."], "caution": "Some of these results are doubtful; see the notes after them.", "structure": {"cell": {"a": 12.599, "b": 7.419, "c": 6.398, "beta": 110.66}, "sites": [["Li", "2a", 0, 0, 0], ["Li", "4h", 0, 0.264, 0.5], ["Fe", "4i", 0.3168, 0, 0.8697], ["Cl", "4i", 0.1208, 0, 0.7447], ["Cl", "4i", 0.3735, 0, 0.2478], ["Cl", "8j", 0.1213, 0.2496, 0.253]], "relaxed_in": "r²SCAN+U (U = 2.5 eV on Fe)", "starting_structure": "a calculated one from the Alexandria database"}, "values": {"sites": {"Li1": {"Vzz_1e21_V_per_m2": 0.04, "asymmetry": 0.58, "isotope": "7Li", "quadrupole_coupling_size_MHz": 0.041, "highest_NQR_line_MHz": 0.022}, "Li2": {"Vzz_1e21_V_per_m2": 0.03}, "Fe": {"Vzz_1e21_V_per_m2": 11.0, "asymmetry": 0.18}, "Cl1": {"Vzz_1e21_V_per_m2": 8.69, "asymmetry": 0.09, "Vzz_axis": "towards a neighbouring Fe", "isotope": "35Cl", "quadrupole_coupling_size_MHz": 17.2, "highest_NQR_line_MHz": 8.59}, "Cl2": {"Vzz_1e21_V_per_m2": 9.56, "asymmetry": 0.4, "Vzz_axis": "towards a neighbouring Fe", "isotope": "35Cl", "quadrupole_coupling_size_MHz": 18.9, "highest_NQR_line_MHz": 9.7}, "Cl3": {"Vzz_1e21_V_per_m2": 9.15, "asymmetry": 0.25, "Vzz_axis": "towards a neighbouring Fe", "isotope": "35Cl", "quadrupole_coupling_size_MHz": 18.1, "highest_NQR_line_MHz": 9.13}}}, "ground_state": {"method": "r²SCAN+U", "program": "dft", "energy_above_hull_meV_per_atom": 58, "magnetic_order": "ferromagnetic", "kind_of_order_is_decided_in_this_method": false}, "notes_on_the_results": {"notes": ["By Löwdin's projections, Cl1's p orbital along the axis of Vzz holds 1.81 electrons, and the two across it 1.93 each on average; Cl2's p orbital along the axis of Vzz holds 1.80 electrons, and the two across it 1.93 each on average; Cl3's p orbital along the axis of Vzz holds 1.79 electrons, and the two across it 1.92 each on average. These counts move charge from anions to cations, so they compare only between sites with like neighbours, and to about 0.03 electron. In our tests an imbalance of under 0.2 electron followed the gradient poorly.", "At Li1, Li2 and Fe, a coarser mesh of k-points may change the gradient by up to a quarter, or by 0.04 × 10²¹ V/m² where it is small.", "At Li2 the asymmetry comes out as 0.14, and 7Li's coupling and highest NQR line as 0.032 and 0.016 MHz. Only Vzz is given as a value, and it shows only that the gradient is near zero, since in a metal so small a one may be mostly the k-mesh's noise.", "The remaining notes are on the crystal's structure and ground state.", "The magnetic order is undecided, since the lowest states are too close to rank with confidence.", "The electrons with a U may settle in several states, and this is the lowest that a search found in this cell.", "The crystal comes out as a metal with its U, which suits insulators: a U favours moments, and an order of charges or orbitals that would open a gap can be missed."]}, "run_times": {"this_property": ["r²SCAN+U single point with electric field gradients, 2 runs (13 atoms, spin-polarised): 58 s (384 k-points) and 2.5 min (750 k-points) on 16 vCPUs (Intel Xeon).", "r²SCAN+U single point (13 atoms, 384 k-points, spin-polarised): 79 s on 16 vCPUs (Intel Xeon).", "Together these used 77 vCPU-minutes."]}}